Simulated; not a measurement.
{"formula": "CuAsO2", "space_group": "C2", "property": "refractive index and optical absorption", "method": {"name": "r²SCAN by independent particles, moved to HSE06's gap, without excitons, local fields, phonons or spin–orbit coupling", "program": "dft", "known_error": "In our tests on 54 crystals with direct gaps over 1.2 eV, it missed the refractive index measured below the gap by 3% on average, while Abbe numbers were about a quarter too high, and absorption near the edge was often only half the measured."}, "notes": ["The onsets share the error of HSE06's gap. In our tests on 80 compounds of Cu or Ag, HSE06 missed the measured gap by 0.35 eV on average, and was usually too narrow.", "Coordinates of k are in the reciprocal axes of the conventional cell.", "The remaining notes are on the crystal's structure and ground state.", "r²SCAN binds monovalent Cu in oxides too weakly against divalent Cu and the metal, by about 0.1 eV for each Cu atom in our test against measurement. So it makes Cu₂O unstable against CuO and Cu, though the real one is stable.", "r²SCAN puts Cu's and Ag's filled d levels too high, so such a compound's gap is typically 0.8 to 1.5 eV too narrow, and can close."], "structure": {"cell": {"a": 8.594, "b": 4.775, "c": 6.131, "beta": 111.03}, "sites": [["Cu", "4c", 0.1318, 0, 0.3233], ["As", "4c", 0.1462, 0.9941, 0.8204], ["O", "4c", 0.2426, 0.3825, 0.3442], ["O", "4c", 0.2411, 0.3423, 0.8921]], "relaxed_in": "r²SCAN", "starting_structure": "a calculated one from the Alexandria database"}, "values": {"refractive_index_at_long_wavelengths": 2.09, "electronic_permittivity": 4.38, "refractive_index_at_589_nm": 2.18, "refractive_index_at_589_nm_by_polarisation": {"along b": 2.05, "along c": 2.19, "perpendicular to the bc plane": 2.31}, "birefringence_at_long_wavelengths": 0.212, "birefringence_at_589_nm": 0.256, "abbe_number": 15, "onset_of_direct_absorption_at_1_per_μm_eV": 3.52, "onset_above_band_gap_eV": 0.23, "onset_of_direct_absorption_at_10_per_μm_eV": 4.09, "direct_absorption_at_589_nm_per_μm": 0, "efficiency_of_an_ideal_solar_cell_0.5_μm_thick_by_direct_absorption_percent": 1.1}, "ground_state": {"method": "r²SCAN", "program": "dft", "energy_above_hull_meV_per_atom": 73, "magnetic_order": "none"}, "notes_on_the_results": {"notes": ["Every transition is moved up by 1.24 eV, which makes the least direct gap 3.51 eV, as in HSE06. The band gap in HSE06 is 3.29 eV, and without phonons nothing is absorbed between the two.", "The transition across r²SCAN's least direct gap, at the zone-boundary point k = (1, 0, 0), is allowed: its Kane energy 2|p|²/m is 1.30 eV, as a mean over polarisations.", "Some polarisation reaches 1 per μm at 3.51 eV, and at 3.86 eV all of them do, a spread of 0.35 eV. The first polarisation lies nearly perpendicular to the bc plane and the last along c, 81° apart.", "Up to 11 eV, the mean ε₂, smoothed by 0.1 eV, has peaks of 7.4 at 4.7 eV and 3.5 at 7.6 eV."]}, "run_times": {"this_property": ["HSE06 single point with band energies (8 atoms, 100 k-points, bands at 4 k-points): 25 s on 16 vCPUs (AMD EPYC).", "r²SCAN single point with independent-particle optics (8 atoms, 144 k-points, 72-point k-mesh for the optics, 72 bands, k·p interpolation between the k-points): 39 s on 4 vCPUs (AMD EPYC).", "r²SCAN single point with independent-particle optics (8 atoms, 144 k-points, 1 k-point for the optics, 13 empty bands): 23 s on 4 vCPUs (AMD EPYC).", "Together these used 11 vCPU-minutes."]}}